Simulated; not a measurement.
{"formula": "K2Na2HgP2", "space_group": "R-3m", "property": "electric field gradients and quadrupole couplings", "method": {"name": "r²SCAN+rVV10", "program": "dft", "known_error": "These runs use's own PAW data, which differ from the ground state's."}, "notes": ["The gradients are for atoms at rest. Vzz is the tensor's principal value of largest size. A coupling is the size of eQVzz/h, for the isotope's tabulated quadrupole moment Q (Stone, IAEA, INDC(NDS)-0833, 2021).", "Spin–orbit coupling is left out, which can move the gradients at and beside Hg. In our tests it moved some heavy elements' by next to nothing, and Bi's in Bi₂Se₃ by over half.", "We haven't compared a gradient at Hg with measurement, so the known error doesn't cover it.", "The remaining notes are on the crystal's structure and ground state.", "The gap in r²SCAN+rVV10 is typically 20 to 30% too narrow, by our tests."], "values": {"sites": {"K": {"Vzz_1e21_V_per_m2": 0.64, "asymmetry": 0.0, "isotope": "39K", "quadrupole_coupling_size_MHz": 0.934, "highest_NQR_line_MHz": 0.467}, "Na": {"Vzz_1e21_V_per_m2": 1.59, "asymmetry": 0.0, "isotope": "23Na", "quadrupole_coupling_size_MHz": 4.01, "highest_NQR_line_MHz": 2.0}, "Hg": {"Vzz_1e21_V_per_m2": -76.8, "asymmetry": 0.0, "Vzz_axis": "along c (towards a neighbouring P)", "isotope": "201Hg", "quadrupole_coupling_size_MHz": 719, "highest_NQR_line_MHz": 359}, "P": {"Vzz_1e21_V_per_m2": 5.46, "asymmetry": 0.0}}}, "structure": {"cell": {"a": 5.176, "c": 27.637}, "sites": [["K", "6c", 0, 0, 0.2051], ["Na", "6c", 0, 0, 0.3926], ["Hg", "3a", 0, 0, 0], ["P", "6c", 0, 0, 0.086]], "relaxed_in": "r²SCAN+rVV10", "starting_structure": "a calculated one, made by putting other elements into a structure from the Materials Project or the Crystallography Open Database and relaxing it with the learned potential PET-OMat"}, "ground_state": {"method": "r²SCAN+rVV10", "program": "dft", "energy_above_hull_meV_per_atom": 26, "magnetic_order": "none"}, "run_times": {"this_property": ["r²SCAN+rVV10 single point with electric field gradients (7 atoms, 196 k-points): 11 s on 4 vCPUs (Intel Xeon)."]}}